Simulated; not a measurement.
{"molecule": "Ta(NtBu)(NEt2)3", "what": "The cross section and rate for the ionisation of (tert-butylimido)tris(diethylamido)tantalum (TBTDET) by electrons, with its polarisability, in the gas", "formula": "C16H39N4Ta", "ligands": {"NtBu": "tert-butylimido", "NEt2": "diethylamido"}, "about": "Each species is calculated as one molecule in vacuum, in its lowest form found. Molecules are chosen to fill series, and some have never been made.", "series": ["The ions of Ta(NtBu)X3, in the gas", "The ions of Ta(NtBu)(NEt2)ₙ, in the gas"], "method": {"structure": "The lowest form found of the neutral, a singlet, from starts that the learned potential OrbMol-v2 proposed. It was relaxed in ωB97X-D3(BJ), in PySCF.", "cross_section": "The binary-encounter-Bethe (BEB) model of Kim and Rudd (Phys. Rev. A 50, 3954), a formula with no fitted constant, on the binding and kinetic energies of Hartree–Fock orbitals from PySCF 2.15.1. Those are in def2-TZVP. The level with the largest share (94%) of the orbital that ωB97X-D3(BJ)'s ion lacks is moved to ωB97M-V's vertical ionisation energy, as is any that lies above that, and the others keep Hartree–Fock's energies, which are often too deep. The rates depend strongly on those levels, so they're rougher than the peak. It's the total over all the ions that a collision gives, but leaves out excitation followed by autoionisation. Orbitals of like energies are listed together. Atoms beyond Ne have that basis uncontracted, and SBKJC core potentials, after Huo and Kim (Chem. Phys. Lett. 319, 576). Ionisation from those cores is left out.", "dipole_and_polarisability": "ωB97M-V without its VV10 term, in PySCF, with all electrons in x2c-TZVPPall and diffuse functions. The polarisability is the electronic part alone, from the dipole in small static fields."}, "checks_against_measurements": ["On 1 measured peak cross section of a transition metal's compound, BEB on Hartree–Fock's levels is off by 0.30 Å² (2.0%), but that is too few to judge. BEB on G₀W₀'s levels is off by 9.7%.", "The rates, and the cross sections away from the peak, aren't checked.", "On 16 measured polarisabilities (of hydrides, halides, three metallocenes and OsO4), ωB97M-V is off by a mean of 0.31 Å³ (3.6%), which passes the limit of 6% that was set beforehand, as do its trends. It had no case like this one, so this counts as unchecked."], "vertical_ionisation_energy_eV": {"ωB97M-V": 7.31, "PBE0-D3(BJ)": 6.84, "r²SCAN-D4": 6.58, "B2GP-PLYP-D3(BJ)": 7.03}, "Hartree–Fock_orbitals_[binding_eV,kinetic_eV,electrons]": [[8.7, 44.6, 2, "moved to the ionisation energy"], [9.2, 41.7, 4], [9.9, 40.4, 4], [12.0, 38.9, 4], [12.3, 36.9, 2], [12.7, 33.3, 6], [13.0, 38.6, 2], [13.1, 33.6, 4], [13.5, 33.1, 6], [13.6, 29.3, 4], [14.0, 29.5, 6], [14.3, 30.2, 4], [14.5, 27.7, 6], [15.2, 31.5, 6], [15.6, 29.7, 8], [16.0, 26.8, 4], [16.4, 28.7, 4], [17.1, 29.2, 4], [17.5, 26.6, 6], [18.1, 26.0, 2], [19.4, 40.1, 2], [21.0, 37.2, 6], [23.1, 35.2, 4], [23.4, 34.7, 2], [24.9, 34.7, 4], [26.0, 41.1, 8], [27.7, 36.3, 6], [30.7, 41.6, 2], [32.0, 45.4, 6], [49.4, 45.9, 6], [88.1, 35.9, 2], [305.5, 435.9, 32], [422.2, 601.9, 8]], "BEB_cross_section_Å²": {"8 eV": 0.151, "10 eV": 0.85, "12 eV": 2.29, "15 eV": 6.55, "20 eV": 18.3, "30 eV": 36.3, "50 eV": 51.7, "70 eV": 55.2, "100 eV": 54.0, "200 eV": 43.1, "500 eV": 25.3, "1000 eV": 15.4}, "its_peak": {"eV": 76, "Å²": 55.3}, "BEB_rate_coefficient_for_Maxwellian_electrons_m³_per_s": {"kT = 2 eV": {"value": 1.5e-15, "with_the_methods'_highest_and_lowest_ionisation_energies": [1.5e-15, 1.9e-15]}, "kT = 3 eV": {"value": 1.1e-14, "with_the_methods'_highest_and_lowest_ionisation_energies": [1.1e-14, 1.2e-14]}, "kT = 5 eV": {"value": 6.8e-14, "with_the_methods'_highest_and_lowest_ionisation_energies": [6.8e-14, 7.1e-14]}, "kT = 10 eV": {"value": 3.6e-13, "with_the_methods'_highest_and_lowest_ionisation_energies": [3.6e-13, 3.7e-13]}}, "in_ωB97M-V": {"dipole_moment_D": 1.6, "mean_polarisability_Å³": 41.4}, "atoms_in_ωB97X-D3(BJ)_Å": "Ta 0.000 0.000 0.000; C 0.849 3.821 0.585; C 1.087 2.617 1.511; C 2.590 2.463 1.792; C 0.335 2.818 2.836; N 0.606 1.426 0.861; H 1.371 3.671 -0.372; H 1.214 4.755 1.043; H -0.226 3.933 0.373; H 2.992 3.352 2.307; H 3.145 2.327 0.851; H 2.769 1.580 2.426; H 0.481 1.948 3.495; H -0.745 2.932 2.655; H 0.694 3.718 3.362; C 3.258 -0.278 -2.737; C 2.839 -0.238 -1.268; N 1.522 -0.810 -1.011; C 1.353 -2.211 -1.379; C 2.282 -3.174 -0.641; H 2.499 0.207 -3.372; H 3.397 -1.308 -3.102; H 4.214 0.251 -2.876; H 2.811 0.806 -0.926; H 3.611 -0.742 -0.654; H 1.459 -2.346 -2.473; H 0.310 -2.503 -1.156; H 3.336 -3.007 -0.911; H 2.037 -4.219 -0.889; H 2.181 -3.038 0.447; C -1.810 -0.396 3.446; C -0.622 -1.128 2.822; N -0.722 -1.268 1.373; C -1.662 -2.282 0.905; C -1.213 -3.723 1.155; H -1.686 -0.304 4.538; H -2.759 -0.924 3.262; H -1.895 0.616 3.021; H -0.506 -2.121 3.295; H 0.302 -0.574 3.045; H -2.662 -2.122 1.351; H -1.816 -2.140 -0.181; H -1.115 -3.935 2.231; H -1.944 -4.436 0.742; H -0.235 -3.915 0.687; C -2.806 1.999 0.191; C -2.320 1.710 -1.224; N -1.461 0.534 -1.277; C -1.541 -0.207 -2.530; C -0.932 0.526 -3.725; H -3.452 2.892 0.213; H -1.953 2.176 0.862; H -3.376 1.144 0.587; H -1.806 2.604 -1.627; H -3.198 1.538 -1.876; H -1.022 -1.176 -2.413; H -2.598 -0.461 -2.744; H -1.003 -0.080 -4.643; H -1.449 1.481 -3.910; H 0.129 0.744 -3.530", "run_times": ["ωB97X-D3(BJ) relaxations of a neutral species, with its vibrations, and its single points in four functionals and with spin–orbit coupling, and its ions at that structure, its Hartree–Fock orbitals and its dipole in small fields, in PySCF (60 atoms): 9,939 s on 60 vCPUs (Intel Xeon).", "ωB97X-D3(BJ) single points of a neutral and its cation, with the neutral's Hartree–Fock orbitals, in PySCF (60 atoms): 160 s on 60 vCPUs (AMD EPYC)."]}